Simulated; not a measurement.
{"property": "adsorption energy", "adsorbate": "AlMeCl2", "adsorbate_name": "dichloro(methyl)aluminium", "adsorbate_formula": "CH3AlCl2", "surface": "bare W(110)", "series": ["Adsorption of the methylaluminium chlorides on bare W(110), changing the number of Cl", "Adsorption of compounds of Al on bare W(110), changing the ligands", "Adsorption of AlMeCl2 on the close-packed faces of bare metals, changing the metal", "Adsorption of AlMeCl2 on the metals, nitrides and oxides that meet in selective deposition, changing the surface"], "definition": "The energy of the slab with one adsorbate, less those of the relaxed clean slab and the free adsorbate, so that a negative one means binding. It has no zero-point, thermal or spin–orbit term.", "method": "Plane-wave PAW DFT, with a dipole correction and Gaussian smearing of 0.2 eV, extrapolated to none. r²SCAN+rVV10 relaxed the slabs at a cutoff of 570 eV with a Γ-centred 3×3 mesh. rev-vdW-DF2 and vdW-DF2 each relaxed the lowest structure and its references again, with no search of its own (so a looser form may be lower in it) and with the slab scaled to its own lattice, at 510 eV (570 for vdW-DF2). The free adsorbate is in a box, at Γ with 0.01 eV of smearing. The DFT code's cutoffs are the middle of a smooth edge, and its single points have its search for lower electronic states. The slab's runs have no spin.", "slab": "The slab was cut from the bulk crystal, with 4 atomic layers. The lowest 2 are held at the bulk's places. Its cell has 64 W, and one adsorbate on one side, which is 0.88 per nm².", "search": "The learned potential PET-MAD with D3 and another learned potential proposed poses from 240 starts and 48 further moves. DFT took a few steps in 11 trials, and went on to relax 5. The search was for the whole molecule, and didn't look for its reactions, whose products may lie much lower. Starts were put in contact, so a barrier may lie between the gas and a structure here.", "known_errors": "Against 16 measured energies of NH₃ and small organic molecules on Cu, Ag, Au and Pt, r²SCAN+rVV10 failed our check. It missed them by 0.22 eV on average (31% of their mean), always binding too strongly, and changes between like cases by 0.22 eV (42%). The other methods' errors in the energies were 11% in rev-vdW-DF2, 34% in vdW-DF2 and 55% in RPBE (4 cases). None of those adsorbates had Al or Cl. Against the RPA on its own structures, on Cu, Ru, Mo and TiN, r²SCAN+rVV10 bound molecules more strongly by 0.42 eV on average (44%, in 38 cases), and atoms and radicals by 0.45 eV (12%, in 17). rev-vdW-DF2 did so by 21% and 13%. In 70 random cases, two searches that were at least as thorough as this one differed by over 0.05 eV in five (by up to 1.2 eV, or about 50%), and in a sixth only one of them found a minimum with the molecule whole. So a lower structure is missed in a few per cent or more. In 25 cases, 1.3 to 2 times the area moved the energy by 0.02 eV on average (1%), and 0.19 at most. On ten metallic faces two more held layers moved CO's and O's energies by 0.06 eV on average (2%), and by 0.13 at most.", "notes": ["The energies count from a single molecule, but its vapour can be largely dimers or larger clusters, from which it would bind less strongly."], "adsorption_energy_eV": {"r²SCAN+rVV10": -2.65, "rev-vdW-DF2": -2.39, "vdW-DF2": -1.57}, "agreement": "The 3 functionals agree on the sign. They span 1.08 eV, or 41% of r²SCAN+rVV10's value.", "lower_product_from_another_start": {"about": "So in r²SCAN+rVV10 the whole adsorbate is at best metastable. The barrier to this wasn't calculated and may be high, and other products may lie lower.", "binding": "It is split into CH3Al (bonded to the surface's W) and 2 × Cl (bonded to the surface's W). Within the adsorbate 2 Al–Cl bonds opened.", "energy_from_the_same_zero_eV": {"r²SCAN+rVV10": -3.61, "rev-vdW-DF2": -3.22, "vdW-DF2": -1.92}}, "log10_of_the_desorption_rate_per_s": {"about": "Only an estimate, which takes the binding energy for the barrier. Its prefactor of 1e16 per second is assumed, and could be off by two or three powers of ten. Each 0.1 eV of error in the energy is about another, and r²SCAN+rVV10 mostly binds too strongly, so the true rate is probably higher, and may lie outside the range. A reaction may come first.", "150 °C": {"r²SCAN+rVV10": -16, "range_over_the_functionals": [-16, -3]}, "300 °C": {"r²SCAN+rVV10": -7, "range_over_the_functionals": [-7, 2]}}, "in_r²SCAN+rVV10": {"geometry": {"about": "A bond here is a distance within 0.4 Å of the sum of two covalent radii, or 0.3 Å with H.", "binding": "Its Al is bonded to 3 W of the surface; 2 of its Cl are each bonded to 1 W of the surface.", "bonds_to_the_surface": {"adsorbate Al (which had bonds to 1 C and 2 Cl) to surface W": {"ang": [2.72, 2.97, 2.97], "bond_index_ICOBI": [0.42, 0.22, 0.22]}, "adsorbate Cl (which had bonds to 1 Al) to surface W": {"ang": [2.55, 2.55], "bond_index_ICOBI": [0.35, 0.35]}}, "height_of_its_lowest_Al_over_the_outermost_W_ang": 2.4, "its_most_changed_bonds_free_and_adsorbed_ang": {"Al–Cl": [[2.087, 2.289], [2.087, 2.289]], "Al–C": [[1.923, 1.947]], "C–H": [[1.09, 1.093], [1.093, 1.092], [1.092, 1.092]]}, "angles_free_and_adsorbed_deg": {"at its bonded Al": [[116.7, 121.2, 122.1], [97.1, 108.8, 108.9]]}, "largest_move_in_the_slab_but_for_H_ang": {"W": 0.11}, "shortest_distance_to_its_periodic_images_ang": 6.9}, "parts_of_the_energy_eV": {"straining_the_slab": 0.17, "straining_the_adsorbate": 1.53, "joining_the_two_in_those_shapes": -4.35}, "rVV10's_term_within_the_whole_eV": -0.51, "bader_charges_e": {"net_on_the_adsorbate's_atoms": -0.16, "at_its_closest_bonds_before_and_after": {"adsorbate Cl (which had bonds to 1 Al)": [-0.83, -0.77], "adsorbate Al (which had bonds to 1 C and 2 Cl)": [2.39, 2.09], "surface W": [-0.06, -0.47]}}, "dipole_of_the_free_adsorbate_debye": 2.0, "work_function_clean_and_covered_eV": [4.99, 4.8], "d_band_centre_of_the_clean_site_from_the_fermi_level_eV": {"W": 0.0}, "other_relaxed_structures": [{"binding": "2 of its Cl are each bonded to 1 W of the surface; its Al is bonded to 3 W of the surface.", "closest_bonds": ["adsorbate Cl (which had bonds to 1 Al) to surface W, 2.54 Å", "adsorbate Cl (which had bonds to 1 Al) to surface W, 2.56 Å"], "energy_from_the_same_zero_eV": -2.6}, {"binding": "Its Al is bonded to 3 W of the surface; 1 of its Cl is bonded to 1 W of the surface; its C is bonded to 1 W of the surface.", "closest_bonds": ["adsorbate Al (which had bonds to 1 C and 2 Cl) to surface W, 2.70 Å", "adsorbate Al (which had bonds to 1 C and 2 Cl) to surface W, 2.72 Å"], "energy_from_the_same_zero_eV": -2.31}], "structure": {"about": "In Å, from the slab's nearest atom, with z along the outward normal.", "cell_ang": [[10.951, 0.0, 0.0], [-3.65, 10.325, 0.0], [0.0, 0.0, 28.0]], "adsorbate": ["Al 1.71 0.77 2.30", "C 2.64 0.12 3.88", "H 3.67 0.49 3.90", "H 2.68 -0.97 3.88", "H 2.14 0.45 4.79", "Cl 1.46 3.04 2.48", "Cl -0.51 0.23 2.48"], "nearest_atoms_of_the_slab": ["W 0.00 0.00 0.00", "W 1.87 2.64 0.00", "W 2.74 0.04 -0.10", "W 0.92 5.23 -0.11", "W -2.75 0.03 -0.11", "W -0.93 2.64 -0.13", "W -1.82 -2.56 -0.12", "W 3.67 5.21 -0.12", "W 0.93 -2.56 -0.12", "W 4.59 2.61 -0.12"]}}, "as_the_other_functionals_relaxed_it": {"rev-vdW-DF2": {"lattice_longer_by_percent": 0.3, "bond_from_its_Al_to_W_ang": 2.71}, "vdW-DF2": {"lattice_longer_by_percent": 2.7, "bond_from_its_Al_to_W_ang": 2.77}}, "orbital_levels_from_the_vacuum_eV": {"about": "An empty level within 1.2 eV of the vacuum is left out.", "r²SCAN+rVV10": {"free_adsorbate": {"highest_filled": -7.84, "lowest_empty": -1.33}}}, "runs_below": "They are those on the slab with its adsorbate, and any that ran out of memory. The references' had like inputs, and are left out with their warnings. The first steps were stopped after six on purpose, which the DFT code can call a failure.", "run_times": ["relaxations with a learned potential, and not DFT (71 atoms): 29 s on one shared H100.", "search for poses with the learned potential PET-MAD-S 1.6.0 and D3 (71 atoms): 424 s on 16 vCPUs (AMD EPYC).", "r²SCAN+rVV10 first steps from several poses in the DFT code, 4 runs (71 atoms): 349 to 2,104 s each on 8 vCPUs (AMD EPYC).", "r²SCAN+rVV10 relaxation, 5 runs (71 atoms): 206 to 1,481 s each on 8 vCPUs (AMD EPYC, Intel Xeon).", "run in the DFT code that needed more memory, 2 runs: 329 to 402 s each on 8 vCPUs (AMD EPYC).", "r²SCAN+rVV10 single point (71 atoms): 325 s on 16 vCPUs (AMD EPYC).", "r²SCAN+rVV10 single point, 3 runs (71 atoms): 301 to 376 s each on 8 vCPUs (AMD EPYC).", "rev-vdW-DF2 relaxation, 2 runs (71 atoms): 214 to 354 s each on 8 vCPUs (AMD EPYC).", "rev-vdW-DF2 single point, 2 runs (71 atoms): 93 to 94 s each on 8 vCPUs (AMD EPYC).", "vdW-DF2 relaxation, 2 runs (71 atoms): 333 to 447 s each on 8 vCPUs (AMD EPYC).", "vdW-DF2 single point, 2 runs (71 atoms): 125 to 179 s each on 16 vCPUs (Intel Xeon)."]}